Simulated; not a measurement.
{"formula": "MgZnSe2", "space_group": "R3m", "property": "Seebeck coefficient against doping and temperature", "of": {"carriers": "electrons"}, "method": {"name": "Boltzmann equation at a constant relaxation time, on HSE06's bands with spin–orbit coupling, as our own script fitted them to its levels and r²SCAN's", "program": "The DFT code and BoltzTraP2 26.3.1", "known_error": "In our only tests with gaps over 1 eV in r²SCAN, on three oxides and TiCoSb, whose gaps reach 2.2 eV, it fell short of all 14 measured coefficients, typically by a third."}, "notes": ["BoltzTraP2 interpolated the bands from 139 k-points that symmetry leaves distinct, and misses further points near the edges by about 1 meV.", "Each mass is that of one parabolic band with as many electrons and the same conductivity or Seebeck coefficient.", "The values without an axis are for grains of all orientations side by side.", "While one sign of carrier conducts, the coefficient depends on how the relaxation time changes with energy, and not on its length. The second set of values has scattering in proportion to the density of states, which in doped crystals missed measurements by more, nearly always falling short, and sometimes had the wrong sign.", "The highest power factor is sought among the dopings of 10¹⁷ to 10²¹ per cm³ that give the coefficient the carriers' own sign, and leave the Fermi level within 0.5 eV of the gap.", "Doping only moves the Fermi level in the static crystal's bands, which is crude at 10²¹ per cm³. Phonon drag and polarons are left out, and whether the crystal can be so doped or so heated isn't calculated.", "The remaining notes are on the crystal's structure and ground state.", "The gap in r²SCAN+rVV10 is typically 20 to 30% too narrow, by our tests."], "caution": "Some of these results are doubtful; see the notes after them.", "structure": {"cell": {"a": 4.084, "c": 20.106}, "sites": [["Mg", "3a", 0, 0, 0], ["Zn", "3a", 0, 0, 0.5001], ["Se", "3a", 0, 0, 0.1279], ["Se", "3a", 0, 0, 0.6216]], "relaxed_in": "r²SCAN+rVV10", "starting_structure": "a calculated one from the Alexandria database"}, "values": {"net_doping_per_cm3": [1e+18, 1e+19, 1e+20, 1e+21], "seebeck_coefficient_microvolt_per_K": {"300 K": [-264, -100, -26, null], "600 K": [-353, -169, -51, null], "900 K": [-408, -218, -76, null]}, "seebeck_coefficient_with_scattering_by_density_of_states_microvolt_per_K": {"300 K": [-215, -66, -9, null], "600 K": [-301, -123, -20, null], "900 K": [-352, -165, -33, null]}, "seebeck_coefficient_by_axis_microvolt_per_K": {"a": {"300 K": [-264, -100, -26, null], "600 K": [-354, -170, -52, null], "900 K": [-408, -219, -77, null]}, "c": {"300 K": [-263, -99, -25, null], "600 K": [-352, -168, -49, null], "900 K": [-406, -216, -72, null]}}, "conductivity_over_relaxation_time_1e18_per_ohm_m_s": {"300 K": [0.17, 1.6, 13, null], "600 K": [0.16, 1.5, 12, null], "900 K": [0.15, 1.5, 12, null]}, "conductivity_over_relaxation_time_by_axis_1e18_per_ohm_m_s": {"a": {"300 K": [0.18, 1.7, 14, null], "600 K": [0.17, 1.7, 14, null], "900 K": [0.16, 1.6, 13, null]}, "c": {"300 K": [0.14, 1.3, 10, null], "600 K": [0.13, 1.3, 9.8, null], "900 K": [0.12, 1.2, 9.6, null]}}, "fermi_level_above_the_conduction_band_bottom_eV": {"300 K": [-0.01, 0.09, 0.41, null], "600 K": [-0.08, 0.07, 0.4, null], "900 K": [-0.17, 0.03, 0.39, null]}, "conductivity_mass_in_electron_masses": {"300 K": [0.17, 0.18, 0.22, null], "600 K": [0.18, 0.18, 0.23, null], "900 K": [0.19, 0.19, 0.23, null]}, "seebeck_mass_in_electron_masses": {"300 K": [0.16, 0.17, 0.18, null], "600 K": [0.17, 0.17, 0.19, null], "900 K": [0.17, 0.17, 0.19, null]}, "highest_power_factor_over_relaxation_time_1e10_W_per_m_K2_s": {"300 K": 1.7, "600 K": 4.5, "900 K": 8.1}, "doping_at_that_power_factor_per_cm3": {"300 K": 6e+18, "600 K": 2e+19, "900 K": 3e+19}, "seebeck_coefficient_at_that_power_factor_microvolt_per_K": {"300 K": -132, "600 K": -135, "900 K": -136}, "gap_of_these_bands_eV": 2.63}, "ground_state": {"method": "r²SCAN+rVV10", "program": "dft", "energy_above_hull_meV_per_atom": 32, "magnetic_order": "none"}, "notes_on_the_results": {"notes": ["The bands are r²SCAN's, corrected by a fit to HSE06's own levels at 58 k-points. Near the edges the fit misses a point that is left out of it by about 1 meV, on average.", "The bands have a gap of 2.63 eV, against a gap of 2.15 eV in r²SCAN with spin–orbit coupling.", "Within 0.3 eV of their bottom, the conduction bands have minima at Γ (one valley).", "A null Seebeck coefficient at one doping is where the Fermi level would lie over 0.5 eV beyond the gap, which wasn't calculated.", "The remaining notes are on the crystal's structure and ground state.", "Another structure of this formula, one from Alexandria in space group Pna2_1, lies 8 meV per atom below the crystal."]}, "run_times": {"this_property": ["r²SCAN single point, 2 runs (4 atoms): 5 s (108 k-points) and 8 s (500 k-points) on 4 vCPUs (AMD EPYC).", "r²SCAN single point with band energies, 2 runs (4 atoms, 108 k-points): 4 s (bands at 3 k-points) and 6 s (bands at 68 k-points) on 4 vCPUs (AMD EPYC).", "r²SCAN+SOC single point with band energies, 5 runs (4 atoms, 108 k-points): from 11 s (bands at 8 k-points) to 30 s (bands at 80 k-points) on 4 vCPUs (AMD EPYC), summing to 86 s.", "Gaussian-process model of a hybrid's correction to the bands, 3 runs: 2 s each on 4 vCPUs (AMD EPYC), summing to 6 s.", "HSE06+SOC single point with band energies, 2 runs (4 atoms, 64 k-points, light settings): 60 s (bands at 20 k-points) and 67 s (bands at 28 k-points) on 16 vCPUs (AMD EPYC).", "BoltzTraP2, band interpolation and Boltzmann transport (4 atoms, 12 bands, 139 irreducible k-points): 19 s on 4 vCPUs (AMD EPYC).", "BoltzTraP2, band interpolation and search for valleys (4 atoms, 12 bands, 139 irreducible k-points): 19 s on 4 vCPUs (AMD EPYC).", "Together these used 44 vCPU-minutes."]}}